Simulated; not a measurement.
{"material": "amorphous SiO₂/largely crystalline HfO₂ with an oxide layer of 75% Lu and 25% Nb", "family": "dipole layers between amorphous silica and largely crystalline hafnia", "design": {"dopant": "Lu", "codopant": "Nb", "share": 25}, "added_cations_1e14_per_cm2": {"Lu": 5.44, "Nb": 1.81}, "method": "Learned potentials made this structure. NEP89 quenched the two films, and PET-MAD relaxed them, and then, with every mass set to 25 u, melted the middle of the stack at 5000 K, held it at 3200 K for 4.5 ps, cooled it to 1400 K in 9 ps and then to 100 K, and relaxed it. r²SCAN at 500 eV (PAW, Γ point, dipole correction) then relaxed it for up to 12 steps, towards 0.12 eV/Å. Atoms tagged 0 stayed where the potentials put them, and those tagged 2 moved as one body. The undoped stacks' and crystalline oxides' values were calculated beforehand in the DFT code, with the same PAW files. A threshold shift is the vacuum step of a blank, which is the same stack with a layer of HfO₂, less this stack's.", "check_against_measurements": "This method missed its check: for six elements, differences between mean shifts were 0.32 V off, where 0.25 was allowed and predicting no change gives 0.44. That supports a large change's direction, and not its size. The other quantities are unchecked. No measured shift was compared for Lu. No measured shift was compared for Nb.", "limits": "There is no silicon channel, gate metal or fixed charge, and the layer was put at the interface by hand. The potentials have no explicit long-range electrostatics. PET-MAD's energies favour large dipoles more than r²SCAN's do, so it probably exaggerates differences between layers. The slab's free faces can set its gap. The melt's height is fixed by an assumed volume for each oxide, which the added thickness mostly repeats.", "note": "This is one small glass. Its step scatters from glass to glass by 0.6 to 1.2 V, depending on the layer, so only the mean of many is a prediction. A state's shares are as the DFT code divides it among the atoms, and another division would give other shares.", "zero_of_the_shifts": "The blank only adds HfO₂ to HfO₂, which should shift nothing, yet its vacuum step lies 0.26 ± 0.05 V from that of the stack with no layer, for an unknown cause. So the zero of these shifts is unsure by about that much, and those from the blank were mostly more negative than the measured ones. This layer's mean shift is negative from the blank and positive from the stack with no layer, so the calculation doesn't show which way it moves a threshold.", "threshold_shift_of_all_cells_V": {"mean": -0.088, "standard_error": 0.078, "cells": 126, "mean_from_the_stack_with_no_layer": 0.186}, "r2SCAN": {"vacuum_step_hafnia_less_silica_eV": -0.647, "slab_gap_eV": 3.003, "highest_filled_state_shares": {"O": 0.96, "Si": 0.0, "Hf": 0.04, "Nb": 0.0, "Lu": 0.0}, "lowest_empty_state_shares": {"O": 0.3, "Si": 0.0, "Hf": 0.05, "Nb": 0.64, "Lu": 0.01}, "threshold_shift_V": -1.259, "largest_force_left_eV_per_angstrom": 0.3, "dopants": {"Lu": {"effective_coordination_number": 5.33, "oxygen_bond_angstrom": 2.2, "share_of_its_oxygens_on_Si": 0.52, "share_of_its_oxygens_on_Hf": 0.67}, "Nb": {"effective_coordination_number": 4.3, "oxygen_bond_angstrom": 1.885, "share_of_its_oxygens_on_Si": 0.0, "share_of_its_oxygens_on_Hf": 1.0}}, "Si_O_Si_bridges": 41, "oxygens_on_one_Si": 15, "O_O_bonds": 0}, "structure_from_the_learned_potentials": {"cell_angstrom": [10.5, 10.5, 29.0], "elements": "O O O O O Si O Si O O O O Si O Si O Si O Si O O O O Si O Si Si Si O Si O O O Si O Si Si O Si Si O O Si O O Si O Si O O O O O O O Si Si O O O O Si O O O O O O Si O O Si O Hf O O O O Hf Hf O O Hf O O Hf O O Hf O Hf O O O O O Hf O Hf O O O O O O O Hf O O O Hf Hf Hf O O Hf O Hf Hf O O O Hf Hf Hf O O O O O O Hf Hf Hf O O Hf O O O O O O Hf O Nb Lu Lu Lu O O O Nb O O O Lu O O O O Lu O Lu O O", "tags": "0001011101010110011000000001011011100000001011011100110001011111101111011222212112112211212122221211222212212112211212122211112221121112111112121111111111111111111111", "positions_angstrom": [[1.98, 3.914, 7.766], [7.871, 2.614, 7.884], [5.545, 5.747, 6.388], [5.3, 8.109, 10.251], [4.013, 0.08, 5.808], [0.25, 10.041, 11.646], [3.115, 4.265, 10.219], [8.634, 4.416, 11.922], [9.98, 6.447, 5.006], [9.402, 5.717, 12.68], [4.756, 4.007, 8.155], [5.481, 2.97, 17.407], [0.583, 4.335, 8.495], [7.251, 9.732, 9.446], [3.78, 8.218, 10.732], [0.914, 9.46, 8.745], [7.845, 2.907, 6.269], [7.136, 4.589, 12.579], [2.089, 10.401, 9.351], [8.814, 4.104, 5.748], [8.344, 1.584, 5.433], [6.611, 7.559, 8.065], [1.002, 4.284, 5.352], [5.262, 9.753, 6.424], [1.362, 9.98, 6.232], [8.335, 0.04, 5.956], [10.143, 5.045, 5.846], [7.818, 0.188, 10.64], [5.351, 8.254, 5.8], [3.909, 9.397, 13.719], [0.505, 8.432, 11.981], [2.798, 0.661, 8.059], [9.447, 3.213, 12.58], [7.089, 9.629, 13.63], [10.049, 2.01, 14.991], [9.176, 7.733, 5.644], [5.084, 4.227, 6.586], [10.095, 8.07, 6.941], [2.203, 3.553, 6.178], [0.196, 9.522, 7.297], [6.27, 3.27, 6.018], [4.989, 9.603, 8.011], [8.49, 1.51, 15.096], [9.394, 0.018, 7.211], [8.284, 1.638, 10.126], [4.493, 3.597, 9.689], [2.123, 1.965, 5.873], [2.198, 5.501, 10.616], [6.606, 0.428, 11.686], [4.43, 2.044, 10.076], [6.756, 10.362, 6.295], [8.835, 9.25, 5.027], [3.64, 8.438, 12.364], [1.542, 0.164, 16.326], [10.26, 2.956, 8.668], [2.582, 0.539, 6.46], [6.294, 7.138, 6.517], [3.285, 9.614, 10.106], [7.734, 7.048, 5.837], [4.601, 5.593, 12.878], [8.554, 4.198, 10.27], [5.578, 4.483, 12.215], [5.609, 4.371, 10.594], [2.863, 6.967, 10.312], [1.277, 0.438, 10.686], [10.331, 5.324, 7.449], [1.933, 5.446, 12.202], [0.827, 5.251, 9.804], [8.718, 2.888, 9.26], [0.336, 0.17, 13.133], [3.7, 4.014, 5.77], [6.053, 8.782, 8.968], [6.024, 5.602, 16.467], [1.851, 7.353, 22.466], [5.348, 0.67, 23.994], [0.1, 0.984, 22.168], [5.347, 3.477, 23.932], [1.654, 4.359, 17.255], [8.852, 2.103, 22.461], [1.348, 1.041, 14.508], [6.843, 0.049, 19.276], [1.848, 0.671, 23.989], [3.119, 4.434, 13.724], [0.202, 2.106, 18.2], [5.352, 8.73, 23.94], [5.352, 7.354, 22.471], [3.959, 4.968, 18.588], [3.723, 7.636, 17.903], [3.602, 10.019, 23.566], [1.765, 7.571, 20.36], [0.102, 10.021, 23.564], [6.762, 5.189, 19.029], [3.6, 0.985, 22.174], [8.851, 5.918, 23.991], [5.346, 5.917, 23.994], [7.105, 8.762, 21.989], [1.734, 0.763, 18.589], [0.1, 6.237, 22.172], [5.168, 1.093, 18.441], [5.338, 7.678, 20.178], [1.849, 5.917, 23.987], [3.6, 6.238, 22.171], [1.847, 3.478, 23.927], [7.1, 6.238, 22.179], [1.81, 2.129, 20.255], [3.594, 3.507, 21.977], [0.098, 4.766, 23.556], [1.731, 9.224, 18.486], [0.1, 8.758, 21.986], [8.872, 2.375, 20.369], [0.176, 3.179, 19.897], [3.596, 4.767, 23.558], [5.349, 2.103, 22.465], [1.643, 5.52, 14.639], [8.471, 0.623, 16.483], [7.102, 10.02, 23.57], [5.531, 2.297, 20.147], [1.849, 2.102, 22.458], [7.198, 8.645, 19.816], [1.854, 8.728, 23.935], [8.849, 3.479, 23.93], [0.095, 3.508, 21.973], [5.368, 6.407, 18.131], [7.188, 4.024, 16.7], [0.052, 8.543, 19.639], [3.729, 10.476, 19.328], [7.098, 3.512, 21.979], [7.101, 0.988, 22.18], [8.852, 8.73, 23.943], [7.911, 2.86, 18.168], [7.58, 2.846, 15.19], [7.099, 4.768, 23.563], [7.058, 3.484, 19.892], [3.414, 8.508, 19.669], [8.847, 7.616, 20.357], [8.855, 0.671, 23.991], [7.325, 9.426, 16.781], [3.23, 1.933, 17.75], [3.877, 4.159, 15.533], [0.372, 7.195, 17.694], [9.278, 4.857, 16.226], [3.609, 8.761, 21.984], [10.099, 4.943, 19.152], [8.852, 7.357, 22.471], [7.872, 0.538, 13.959], [3.63, 3.741, 17.291], [1.753, 8.485, 16.451], [4.728, 1.253, 11.935], [9.274, 7.729, 13.313], [5.463, 9.782, 13.807], [1.8, 2.888, 13.888], [9.248, 10.081, 11.095], [0.132, 5.382, 17.443], [7.605, 8.639, 12.504], [5.696, 0.003, 16.86], [6.664, 7.946, 17.97], [8.913, 0.908, 18.604], [0.37, 7.985, 14.785], [8.818, 9.203, 18.337], [3.175, 8.468, 14.799], [0.064, 0.013, 19.714], [1.809, 7.325, 13.389], [7.61, 8.709, 14.965], [10.406, 4.09, 14.192], [4.775, 3.143, 12.827], [3.194, 0.343, 13.486]]}, "structure_after_r2SCAN": {"cell_angstrom": [10.5, 10.5, 29.0], "elements": "O O O O O Si O Si O O O O Si O Si O Si O Si O O O O Si O Si Si Si O Si O O O Si O Si Si O Si Si O O Si O O Si O Si O O O O O O O Si Si O O O O Si O O O O O O Si O O Si O Hf O O O O Hf Hf O O Hf O O Hf O O Hf O Hf O O O O O Hf O Hf O O O O O O O Hf O O O Hf Hf Hf O O Hf O Hf Hf O O O Hf Hf Hf O O O O O O Hf Hf Hf O O Hf O O O O O O Hf O Nb Lu Lu Lu O O O Nb O O O Lu O O O O Lu O Lu O O", "tags": "0001011101010110011000000001011011100000001011011100110001011111101111011222212112112211212122221211222212212112211212122211112221121112111112121111111111111111111111", "positions_angstrom": [[1.98, 3.914, 7.766], [7.871, 2.614, 7.884], [5.545, 5.747, 6.388], [5.438, 8.095, 10.255], [4.013, 0.08, 5.808], [0.525, 9.943, 11.571], [3.129, 3.962, 10.287], [8.726, 4.451, 11.815], [9.98, 6.447, 5.006], [9.622, 5.664, 12.525], [4.756, 4.007, 8.155], [6.066, 2.903, 17.149], [0.583, 4.335, 8.495], [7.344, 9.741, 9.406], [3.883, 8.021, 10.624], [0.914, 9.46, 8.745], [7.845, 2.907, 6.269], [7.259, 4.787, 12.466], [2.2, 10.253, 9.282], [8.814, 4.104, 5.748], [8.344, 1.584, 5.433], [6.611, 7.559, 8.065], [1.002, 4.284, 5.352], [5.262, 9.753, 6.424], [1.362, 9.98, 6.232], [8.335, 0.04, 5.956], [10.143, 5.045, 5.846], [8.069, 0.121, 10.575], [5.351, 8.254, 5.8], [4.225, 9.318, 13.545], [0.712, 8.326, 11.836], [2.798, 0.661, 8.059], [9.486, 3.18, 12.407], [7.409, 9.655, 13.23], [10.459, 1.993, 14.694], [9.176, 7.733, 5.644], [5.084, 4.227, 6.586], [10.095, 8.07, 6.941], [2.203, 3.553, 6.178], [0.196, 9.522, 7.297], [6.27, 3.27, 6.018], [4.989, 9.603, 8.011], [8.933, 1.42, 14.874], [9.394, 0.018, 7.211], [8.257, 1.649, 10.119], [4.606, 3.572, 9.705], [2.123, 1.965, 5.873], [2.26, 5.229, 10.72], [6.948, 0.277, 11.778], [4.838, 2.044, 10.143], [6.756, 10.362, 6.295], [8.835, 9.25, 5.027], [3.74, 8.503, 12.177], [2.012, 0.071, 16.109], [10.26, 2.956, 8.668], [2.582, 0.539, 6.46], [6.294, 7.138, 6.517], [3.222, 9.11, 9.7], [7.734, 7.048, 5.837], [4.664, 5.708, 12.866], [8.543, 4.235, 10.174], [5.694, 4.66, 12.162], [5.584, 4.572, 10.548], [3.066, 6.641, 10.512], [1.67, 0.307, 10.715], [10.331, 5.324, 7.449], [1.952, 5.177, 12.326], [0.899, 5.162, 9.855], [8.722, 2.883, 9.242], [0.66, 0.017, 13.07], [3.7, 4.014, 5.77], [6.113, 8.808, 8.95], [6.666, 5.516, 16.114], [2.662, 7.238, 22.132], [6.16, 0.555, 23.659], [0.912, 0.869, 21.833], [6.158, 3.362, 23.597], [2.271, 4.197, 17.612], [9.663, 1.988, 22.126], [1.718, 0.977, 14.369], [7.562, -0.117, 18.933], [2.66, 0.556, 23.654], [3.435, 4.42, 13.906], [0.911, 1.949, 17.918], [6.163, 8.615, 23.605], [6.163, 7.239, 22.136], [4.791, 4.878, 18.589], [4.485, 7.495, 17.612], [4.413, 9.904, 23.231], [2.556, 7.422, 20.04], [0.913, 9.906, 23.229], [7.552, 4.997, 18.552], [4.411, 0.87, 21.839], [9.662, 5.803, 23.656], [6.157, 5.802, 23.659], [7.916, 8.647, 21.654], [2.444, 0.63, 18.37], [0.911, 6.122, 21.837], [5.91, 0.996, 18.167], [6.137, 7.535, 19.854], [2.66, 5.802, 23.652], [4.411, 6.122, 21.836], [2.658, 3.362, 23.592], [7.911, 6.123, 21.844], [2.566, 2.034, 19.934], [4.405, 3.392, 21.642], [0.909, 4.651, 23.221], [2.482, 9.088, 18.213], [0.911, 8.642, 21.651], [9.708, 2.332, 20.019], [1.013, 3.202, 19.459], [4.408, 4.652, 23.223], [6.16, 1.988, 22.13], [1.93, 5.45, 14.883], [9.126, 0.469, 16.198], [7.913, 9.905, 23.235], [6.352, 2.187, 19.852], [2.66, 1.987, 22.123], [7.992, 8.499, 19.479], [2.665, 8.613, 23.6], [9.66, 3.364, 23.595], [0.906, 3.393, 21.638], [6.099, 6.311, 17.807], [7.827, 3.973, 16.495], [0.819, 8.405, 19.396], [4.497, 10.342, 19.053], [7.91, 3.396, 21.644], [7.912, 0.873, 21.845], [9.663, 8.614, 23.608], [8.457, 2.555, 17.846], [7.991, 2.712, 14.996], [7.91, 4.653, 23.228], [7.891, 3.377, 19.577], [4.199, 8.379, 19.363], [9.628, 7.449, 20.042], [9.666, 0.556, 23.656], [7.946, 9.316, 16.457], [3.917, 1.784, 17.528], [4.288, 4.285, 15.63], [0.992, 7.032, 17.494], [9.852, 4.713, 15.864], [4.42, 8.646, 21.649], [10.477, 4.762, 18.601], [9.663, 7.242, 22.137], [8.277, 0.445, 13.775], [4.27, 3.658, 17.356], [2.148, 8.407, 16.221], [5.113, 1.336, 12.046], [9.477, 7.638, 13.252], [5.786, 9.616, 13.595], [2.246, 2.827, 13.825], [9.601, 10.208, 10.875], [0.797, 5.261, 17.03], [8.019, 8.624, 12.159], [6.34, -0.108, 16.556], [7.451, 7.783, 17.641], [9.642, 0.765, 18.331], [0.695, 7.901, 14.606], [9.571, 9.073, 18.041], [3.522, 8.335, 14.592], [0.801, -0.133, 19.464], [2.074, 7.244, 13.208], [7.974, 8.621, 14.608], [10.746, 4.027, 13.842], [5.06, 3.271, 12.841], [3.572, 0.313, 13.401]]}, "run_times": ["melt and quench of 2 cells with the learned potential PET-MAD, 64 runs (166 atoms): 3,004 to 6,030 s each on 4 vCPUs (AMD EPYC).", "r²SCAN relaxation, 127 runs (166 atoms): 113 to 1,209 s each on 16 vCPUs (AMD EPYC, Intel Xeon).", "HSE06 single point, 4 runs (166 atoms): 428 to 587 s each on 16 vCPUs (AMD EPYC)."]}